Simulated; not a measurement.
{"formula": "YMnSi", "space_group": "P4/nmm", "property": "phonon spectrum", "method": {"name": "harmonic phonons by finite displacements in r²SCAN", "program": "The DFT code for the forces and phonopy 4.13 for the interpolation, with our own scripts for the force constants and sums", "known_error": "In our tests on crystals that r²SCAN makes magnetic metals, the highest optical frequency at Γ, without any longitudinal shift, was typically 4% from the measured one and at worst 19% (12 crystals), but it gave a stable ferromagnet (hcp Co) a large imaginary mode in two programs."}, "notes": ["The force constants are from frozen waves at 8 distinct wavevectors, on a superlattice that is at least 11 Å across.", "The electrons are smeared by 0.15 eV, which weakens any anomaly that comes from the Fermi surface.", "The sums over the modes are given whether or not the crystal survives to each temperature, and leave out anharmonicity, thermal expansion, the electrons' part and the spins' part.", "The k-points can move a metal's low modes far: in our tests a denser mesh raised one by half in one metal, and made a large imaginary one real in another.", "An instability that the Fermi surface causes between the calculated wavevectors could be missed, as could a weak one to a uniform strain.", "The Debye temperature is that of a Debye spectrum with the same mean frequency, and can lie far from the usual one, which rests on the sound waves.", "The dispersion's lines are in the reciprocal axes of the conventional cell, and run from Γ up to the wave that doubles the primitive cell. A point with * is interpolated, which is least sure for the lowest branches, and can make a real mode imaginary.", "The remaining notes are on the crystal's structure and ground state.", "r²SCAN can give a metal moments that are too large, or that the real one lacks, and can choose the wrong order.", "r²SCAN's large moments on Mn made several metals' volumes over 5% too large in our tests."], "values": {"has_imaginary_modes": false, "highest_frequency_cm-1": 319, "optical_frequencies_at_gamma_cm-1": [126, 126, 147, 159, 159, 174, 174, 184, 211, 267, 303, 303, 305, 307, 307], "frequencies_at_zone_boundary_cm-1": {"Z": [73, 73, 93, 93, 116, 118, 169, 169, 169, 172, 172, 217, 268, 307, 307, 307, 307, 310], "A": [117, 117, 121, 121, 148, 148, 174, 174, 176, 176, 180, 180, 294, 294, 298, 298, 317, 317], "R": [120, 120, 128, 128, 142, 142, 156, 156, 182, 182, 196, 196, 277, 277, 298, 298, 310, 310], "M": [121, 121, 142, 142, 149, 149, 156, 156, 175, 175, 183, 183, 292, 292, 297, 297, 319, 319], "X": [126, 126, 137, 137, 139, 139, 161, 161, 170, 170, 198, 198, 280, 280, 299, 299, 312, 312]}, "dispersion_cm-1": {"(ζ, 0, 0)": {"ζ = 0": [0, 0, 0, 126, 126, 147, 159, 159, 174, 174, 183, 211, 267, 303, 303, 305, 307, 307], "ζ = 1/8*": [40, 41, 58, 129, 131, 142, 160, 162, 170, 173, 189, 210, 266, 303, 303, 305, 306, 307], "ζ = 1/4*": [78, 80, 110, 131, 135, 142, 161, 164, 167, 170, 195, 207, 266, 300, 302, 303, 308, 308], "ζ = 3/8*": [112, 112, 128, 129, 147, 151, 158, 159, 163, 174, 197, 202, 271, 291, 300, 300, 310, 311], "ζ = 1/2": [126, 126, 137, 137, 139, 139, 161, 161, 170, 170, 198, 198, 280, 280, 299, 299, 312, 312]}, "(ζ, ζ, 0)": {"ζ = 0": [0, 0, 0, 126, 126, 147, 159, 159, 174, 174, 183, 211, 267, 303, 303, 305, 307, 307], "ζ = 1/8*": [50, 56, 85, 131, 134, 140, 159, 165, 167, 175, 190, 209, 266, 302, 303, 304, 307, 309], "ζ = 1/4": [90, 104, 132, 133, 140, 146, 159, 166, 171, 175, 188, 203, 266, 298, 298, 303, 314, 314], "ζ = 3/8*": [114, 125, 134, 140, 147, 158, 158, 161, 165, 175, 185, 194, 278, 294, 297, 303, 318, 318], "ζ = 1/2": [121, 121, 142, 142, 149, 149, 156, 156, 175, 175, 183, 183, 292, 292, 297, 297, 319, 319]}, "(0, 0, ζ)": {"ζ = 0": [0, 0, 0, 126, 126, 147, 159, 159, 174, 174, 183, 211, 267, 303, 303, 305, 307, 307], "ζ = 1/8*": [22, 22, 33, 122, 122, 147, 161, 161, 174, 174, 181, 212, 267, 303, 303, 305, 307, 307], "ζ = 1/4*": [43, 43, 65, 113, 113, 144, 165, 165, 174, 174, 175, 214, 267, 305, 305, 307, 307, 307], "ζ = 3/8*": [62, 62, 93, 101, 101, 135, 168, 168, 170, 173, 173, 216, 268, 306, 306, 307, 307, 309], "ζ = 1/2": [73, 73, 93, 93, 116, 118, 169, 169, 169, 172, 172, 217, 268, 307, 307, 307, 307, 310]}}, "density_of_states": {"bin_width_cm-1": 20, "percent_of_modes": [0, 0, 1, 1, 3, 7, 13, 10, 20, 8, 3, 0, 0, 5, 7, 21]}, "mean_frequency_cm-1": 200, "mean_frequency_by_element_cm-1": {"Y": 143, "Mn": 184, "Si": 271}, "debye_temperature_of_the_mean_frequency_K": 383, "widest_gap_cm-1": 47, "branch_groups": [{"branches": 12, "range_cm-1": [0, 217], "kinetic_energy_percent": {"Y": 49, "Mn": 43}}, {"branches": 6, "range_cm-1": [264, 319], "kinetic_energy_percent": {"Si": 83, "Mn": 14}}], "zero_point_energy_meV_per_atom": 37.1, "vibrational_free_energy_meV_per_atom": {"50 K": 37, "100 K": 34, "200 K": 20, "298 K": -5, "600 K": -125, "1000 K": -341}, "vibrational_entropy_J_per_K_mol_atoms": {"50 K": 1.7, "100 K": 7.9, "200 K": 20.1, "298 K": 28.9, "600 K": 45.5, "1000 K": 58.1}, "isochoric_heat_capacity_J_per_K_mol_atoms": {"50 K": 4.8, "100 K": 13.6, "200 K": 20.8, "298 K": 22.9, "600 K": 24.4, "1000 K": 24.7}, "isochoric_specific_heat_at_298_K_J_per_g_K": 0.4, "mean_on_site_force_constant_N_per_m": {"Y": 115, "Mn": 120, "Si": 128}, "rms_displacement_along_one_axis_at_298_K_Å": {"Y": 0.072, "Mn": 0.076, "Si": 0.077}, "rms_displacement_along_one_axis_at_0_K_Å": {"Y": 0.038, "Mn": 0.043, "Si": 0.05}, "rms_displacement_by_axis_at_298_K_Å": {"Y": {"c": 0.072, "perpendicular to c": 0.072}, "Mn": {"c": 0.072, "perpendicular to c": 0.078}, "Si": {"c": 0.084, "perpendicular to c": 0.073}}}, "structure": {"origin_choice": 2, "cell": {"a": 4.025, "c": 7.154}, "sites": [["Y", "2c", 0.25, 0.25, 0.3459], ["Mn", "2a", 0.75, 0.25, 0], ["Si", "2c", 0.25, 0.25, 0.78]], "relaxed_in": "r²SCAN", "starting_structure": "a calculated one from the Materials Project"}, "ground_state": {"method": "r²SCAN", "program": "dft", "energy_above_hull_meV_per_atom": 0, "magnetic_order": "antiferromagnetic"}, "notes_on_the_results": {"notes": ["The zone's boundary is listed only where a wave doubles the cell. The softest mode there has 48% of its kinetic energy on Mn, 35% on Y and 17% on Si, and moves the atoms mostly perpendicular to c. Mn moves furthest.", "The forces are those of its calculated antiferromagnetic order at 0 K."]}, "run_times": {"this_property": ["r²SCAN single point (6 atoms, 864 k-points, spin-polarised): 37 s on 4 vCPUs (AMD EPYC).", "r²SCAN single point, 25 runs (spin-polarised): from 26 s (6 atoms, 864 k-points) to 3.2 min (24 atoms, 216 k-points) on 16 vCPUs (AMD EPYC), summing to 36 min.", "phonopy, phonon spectrum and thermal properties from given force constants (6 atoms): 2 s on 4 vCPUs (AMD EPYC).", "phonopy, phonon density of states from given force constants (6 atoms): 2 s on 4 vCPUs (AMD EPYC).", "phonopy, phonon dispersion from given force constants (6 atoms): 2 s on 4 vCPUs (AMD EPYC).", "Together these used 9.6 vCPU-hours."]}}